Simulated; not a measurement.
{"formula": "AlN", "space_group": "Fm-3m", "property": "point defect", "of": {"defect": "Mg on Al's site"}, "method": {"name": "DD-RSH-CAM supercell at one k-point, with the atoms held where r²SCAN left them after a search in PBEsol, and corrected for its size", "program": "VASP 6.6.1, with our DFT code for the band gap and the permittivities, and pydefect 0.10.1 for the correction", "known_error": "Four deep acceptors' levels were 0.4 to 1.2 eV deeper than measured."}, "notes": ["Charges from +1 to −1 were calculated, in a supercell of 78 atoms whose images lie 9.5 Å apart. There, at one mean-value k-point, away from Γ, VASP relaxed eight defect structures with PBEsol, and then, with r²SCAN, the best at each charge that the defect held. A relaxation stops, often at its first step in the second functional, once it is predicted to gain under 4 meV more in the first or 8 meV in the second, and that gain is counted. One that runs out of steps may have up to 50 meV left. The size correction (after Kumagai and Oba) uses a static permittivity of 17.9.", "Only the nearest neighbours are listed, so longer bonds may be left out.", "A shallow level's depth isn't the hybrid's own, since the model takes its mass and permittivity from the study in r²SCAN.", "The remaining notes are on the crystal's structure and ground state.", "A real form can lie above another if it is made at high pressure or temperature. DFT can also misrank two forms, as r²SCAN puts rutile above anatase, and hcp Co above bcc.", "The gap in r²SCAN is typically 20 to 30% too narrow, by our tests."], "caution": "Some of these results are doubtful; see the notes after them.", "values": {"host_band_gap_eV": 6.78, "stable_charges": [0, -1], "transition_levels": [{"charges": "0/-1", "above_valence_band_eV": 0.05, "below_conduction_band_eV": 6.72, "kind": "shallow acceptor"}]}, "measured": ["Measured on AlN (P63mc): defect level above the valence band 630 meV (for Mg, acceptor).", "Measured on AlN (P63mc): defect level above the valence band 630 meV (for Mg, acceptor activation energy).", "Measured on AlN (wurtzite, P63mc): defect level above the valence band 510 meV, or 0.51 eV (for Mg, acceptor activation energy).", "Measured on AlN (P63mc): defect level above the valence band 630 meV (for Mg, acceptor, activation energy)."], "structure": {"cell": {"a": 4.038}, "sites": [["Al", "4a", 0, 0, 0], ["N", "4b", 0.5, 0.5, 0.5]], "relaxed_in": "r²SCAN", "starting_structure": "a calculated one from the Materials Project"}, "ground_state": {"method": "r²SCAN", "program": "our DFT code", "energy_above_hull_meV_per_atom": 169, "magnetic_order": "none"}, "notes_on_the_results": {"notes": ["VASP then ran DD-RSH-CAM on two of the defect's structures and on the perfect cell, with the atoms held. Those are the states that were stable in r²SCAN or might become so, and the hybrid hasn't tested any other charge. The valence-band top is the perfect cell's highest level, moved by r²SCAN's step from its k-point to the true top, and the gap of 6.8 eV is DD-RSH-CAM's by our DFT code. DD-RSH-CAM's share of exact exchange falls from 100% at short range to 21% at long range, which is the inverse of the crystal's electronic permittivity, and is half way between at 0.3 Å.", "As the Fermi level rises through the gap, the defect's charge goes from 0 to −1. (0/−1) is shallow: no deeper state of its hole was found, and a hydrogen-like model with a calculated band mass of 1.3 free-electron masses binds it by roughly 0.054 eV. No positive state was found to be stable in the gap.", "Counting from the valence-band top, the study from r²SCAN's energies, in HSE06's gap of 6.1 eV, has (0/−1) shallow, about 0.054 eV from the valence-band top by a hydrogen-like model.", "At a charge of −1, it has 6 N at 2.09 Å, where Al had 6 N at 2.02 Å.", "In DD-RSH-CAM some of the charge is in a band at a charge of 0, so that state is left out.", "These further numbers aren't settled. A state at a charge of 0 isn't counted, since some of the charge is in a band. If it is counted, then by DD-RSH-CAM's own states, at 0 and −1, (0/−1) lies 0.38 eV above the valence-band top. The energy of so spread a hole depends on the cell. At its one k-point, the perfect crystal's highest filled level lies 0.25 eV below the valence-band top, and the hole gains up to 0.44 eV by exchange with itself.", "The remaining notes are on the crystal's structure and ground state.", "The crystal lies 169 meV per atom above another structure of this formula, a measured one (COD 9008860) in space group P6_3mc."]}, "run_times": {"this_property": ["Our DFT code, r²SCAN DFPT permittivity and Born charges with their ground state (2 atoms, 8×8×8 k-mesh, further k-points of its own for the field's response): 5 s on 4 vCPUs (AMD EPYC).", "Our DFT code, RPA@r²SCAN dielectric matrix at one q-point with its ground state (2 atoms, 3×3×3 k-mesh, 148 empty bands, 150 eV screening cutoff): 1 s on 4 vCPUs (AMD EPYC).", "Our DFT code, DD-RSH-CAM single point (2 atoms, 7×7×7 k-mesh): 4 s on 16 vCPUs (AMD EPYC).", "Our DFT code, DD-RSH-CAM's screened stand-in single point with band energies (2 atoms, 7×7×7 k-mesh, bands at 1 k-point): 5 s on 16 vCPUs (AMD EPYC).", "Our DFT code, r²SCAN single point (2 atoms, 8×8×8 k-mesh): 4 s on 4 vCPUs (Intel Xeon).", "Our DFT code, HSE06 single point with band energies (2 atoms, 7×7×7 k-mesh, bands at 1 k-point): 4 s on 16 vCPUs (AMD EPYC).", "Our DFT code, r²SCAN single point with band energies (2 atoms, 10×10×10 k-mesh, bands at 4 k-points): 2 s on 4 vCPUs (AMD EPYC).", "Our DFT code, r²SCAN DFPT Γ-point phonons, permittivity and Born charges with their ground state (2 atoms, 8×8×8 k-mesh, further k-points of its own for the field's response): 5 s on 4 vCPUs (AMD EPYC).", "pydefect, finite-size charge corrections, 9 runs: 2 to 3 s each on 4 vCPUs, summing to 22 s.", "Its runs, timed or not, include those on the perfect crystal, and the semilocal search for the defect's structures."]}}